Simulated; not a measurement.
{"formula": "Cs2TlBr3", "space_group": "C2/m", "property": "band gap", "method": {"name": "HSE06, without phonons or spin–orbit coupling, but for the values that name the coupling", "program": "dft", "known_error": "In our tests on ten halides of Tl or Pb, HSE06 without spin–orbit coupling missed the measured gap by 0.3 eV on average, either way."}, "notes": ["HSE06's band edges were sought on its k-mesh, at points where the ground state's bands lie at or near their edges, and where its own levels pointed to a narrower gap. So a place that symmetry doesn't fix is usually taken from those bands, and is only rough.", "The change that spin–orbit coupling makes to the gap is from HSE06 made self-consistent with it.", "In our tests on five halides of Tl or Pb, HSE06's gap with the coupling was 0.4 to 1.0 eV narrower than the measured one.", "Coordinates of k are in the reciprocal axes of the conventional cell."], "values": {"band_gap_eV": 4.57, "gap_type": "indirect, but nearly direct", "valence_top_at": "near k = (0.13, 0, −0.18)", "conduction_bottom_at": "zone-boundary point k = (0, 0, 0.5)", "least_direct_gap_eV": 4.59, "least_direct_gap_at": "zone-boundary point k = (0, 0, 0.5)", "band_gap_with_spin_orbit_eV": 4.32, "least_direct_gap_with_spin_orbit_eV": 4.34}, "structure": {"cell": {"a": 8.583, "b": 14.857, "c": 8.58, "beta": 109.53}, "sites": [["Cs", "2a", 0, 0, 0], ["Cs", "2d", 0, 0.5, 0.5], ["Cs", "4g", 0, 0.3382, 0], ["Tl", "4h", 0, 0.1682, 0.5], ["Br", "4i", 0.2273, 0, 0.7292], ["Br", "8j", 0.247, 0.1742, 0.2646]], "relaxed_in": "r²SCAN+rVV10", "starting_structure": "a calculated one from the Alexandria database"}, "ground_state": {"method": "r²SCAN+rVV10", "program": "dft", "energy_above_hull_meV_per_atom": 49, "band_gap_eV": 4.03, "band_gap_with_spin_orbit_eV": 3.77, "magnetic_order": "none"}, "notes_on_the_results": {"notes": ["At their nearest, the two edges' k-points lie 0.29 Å⁻¹ apart."]}, "run_times": {"this_property": ["HSE06 single point with band energies, 2 runs (12 atoms): 18 s (8 k-points, bands at 2 k-points) and 24 s (18 k-points, bands at 6 k-points) on 16 vCPUs (Intel Xeon).", "HSE06+SOC single point with band energies (12 atoms, 8 k-points, bands at 2 k-points): 3.0 min on 16 vCPUs (Intel Xeon).", "Together these used 58 vCPU-minutes."]}}